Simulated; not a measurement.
{"formula": "Ca3FeAlZr2SiO12", "space_group": "I-42d", "property": "orbital make-up of the electronic states", "method": {"name": "r²SCAN+U (U = 2.5 eV on Fe), with Löwdin's projections of the states", "program": "our DFT code", "known_error": "In our tests on eleven compounds of Cr to Ni, VASP's U, which acts on other orbitals than our DFT code's, gave the d states 1 to 9 points more of the valence edge, in one made the lowest empty state another band's, and moved the d states' centre up by up to 0.4 eV and the anion's p down by up to 0.6 in the five where those were compared, while another choice of orbitals often changes a share by 10 to 60% of itself."}, "notes": ["Our DFT code projects the states on free atoms' orbitals, made orthogonal by Löwdin's method, and our own script averages over energy, so counts and shares are approximate.", "A shell's centre is the mean energy of the middle 80% of its filled states, over all its element's atoms, and its marks are the means around their 10% and 90% points. Its count includes its share of the bonds, so a formally empty shell has one too.", "What a shell has below the lowest energy that is counted, as in the 2s bands of N, O and F, is left out, so its count can be short.", "Energies are from the valence-band top, and states are counted down to −12 eV. A shell may have gaps between its marks, so its centre is a mean and needn't be a level. Weight in a distant band can pull a mark far out, and the centre too.", "The U lowers the filled states of the shell that it acts on and raises the empty ones, so these figures depend on its size.", "The shares of the highest filled and the lowest empty state are means over any states that are degenerate with them. Those within 0.3 eV can differ, since a flatter band nearby can outweigh that state.", "The rest of the states lies in shells that aren't named, such as most elements' outer s, or in no orbital, as between the atoms. Most metals' empty p shells aren't projected on, so their neighbours' counts and shares take in part of that weight.", "The empty d shell of Ca is projected on for the shares, and not for the counts.", "The d shell of Ca is wide enough to take in part of the neighbours' states, so its weight in the filled states can be too high.", "The remaining notes are on the crystal's structure and ground state.", "In our tests on oxides, the gap in r²SCAN with a U missed measured ones by 0.5 eV on average, and was about as often too wide as too narrow.", "r²SCAN+U can choose the wrong magnetic order, or give one to a crystal that really has none."], "structure": {"cell": {"a": 12.604, "c": 12.425}, "sites": [["Ca", "8c", 0, 0, 0.2501], ["Ca", "8d", 0.123, 0.25, 0.125], ["Ca", "8d", 0.6264, 0.25, 0.125], ["Fe", "8d", 0.3744, 0.25, 0.125], ["Al", "8d", 0.8746, 0.25, 0.125], ["Zr", "16e", -0.0004, 0.248, 0.8752], ["Si", "4a", 0, 0, 0], ["Si", "4b", 0, 0, 0.5], ["O", "16e", 0.0266, 0.1893, 0.721], ["O", "16e", 0.0342, 0.6981, 0.029], ["O", "16e", 0.0427, 0.0938, 0.4192], ["O", "16e", 0.0478, 0.5903, 0.3317], ["O", "16e", 0.153, 0.7252, 0.8196], ["O", "16e", 0.1531, 0.2161, 0.923]], "relaxed_in": "r²SCAN+U (U = 2.5 eV on Fe)", "starting_structure": "a calculated one from the Materials Project"}, "values": {"filled_shells": {"Fe 3d": {"electrons_per_atom": 5.7, "centre_eV": -4.93, "lower_mark_eV": -6.0, "upper_mark_eV": -1.1}, "Al 3p": {"electrons_per_atom": 0.7, "centre_eV": -3.24, "lower_mark_eV": -4.1, "upper_mark_eV": -1.7}, "Zr 4d": {"electrons_per_atom": 1.8, "centre_eV": -3.28, "lower_mark_eV": -5.2, "upper_mark_eV": -1.5}, "Si 3p": {"electrons_per_atom": 0.9, "centre_eV": -4.6, "lower_mark_eV": -5.2, "upper_mark_eV": -2.8}, "O 2p": {"electrons_per_atom": 5.2, "centre_eV": -2.32, "lower_mark_eV": -4.6, "upper_mark_eV": -0.8}}, "shares_within_0.3_eV_of_the_valence_band_top_percent": {"O 2p": 80, "Fe 3d": 14, "Zr 4d": 2, "Ca 3d": 1, "the rest": 3}, "shares_within_0.3_eV_of_the_conduction_band_bottom_percent": {"Fe 3d": 80, "O 2p": 11, "Zr 4d": 5, "Ca 3d": 2, "the rest": 2}, "shares_of_the_highest_filled_state_percent": {"O 2p": 82, "Fe 3d": 13, "Zr 4d": 1, "Ca 3d": 1, "the rest": 3}, "shares_of_the_lowest_empty_state_percent": {"Fe 3d": 84, "O 2p": 9, "Zr 4d": 4, "Ca 3d": 1, "the rest": 2}}, "ground_state": {"method": "r²SCAN+U", "program": "our DFT code", "energy_above_hull_meV_per_atom": 0, "magnetic_order": "antiferromagnetic"}, "run_times": {"this_property": ["Our DFT code, r²SCAN+U single point with density of states, 2 runs (80 atoms, 3×3×3 k-mesh, 7×7×7 k-mesh for the density of states, spin-polarised): 21 to 34 min each on 16 vCPUs.", "Of these, the runs added for the analysis of the shells (methods run: r²SCAN+U) used 9.1 vCPU-hours.", "Of these, the runs added for the analysis of the band edges (methods run: r²SCAN+U) used 5.7 vCPU-hours.", "A calculation may also rest on runs that weren't added for it."]}}